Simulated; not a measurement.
{"formula": "Cu2SF", "space_group": "Imma", "property": "plasma frequency and Fermi velocity", "method": {"name": "r²SCAN", "program": "The DFT code and BoltzTraP2 26.3.1", "known_error": "In our tests on 28 metals, its plasma frequencies missed the measured ones by 13% in the median and were mostly too high, most of all in the magnets Fe and FeSn, at 1.7 and 2.6 times the measured."}, "notes": ["BoltzTraP2 interpolated the bands from 306 irreducible k-points. The sums over the Fermi surface are at 300 K, without spin–orbit coupling. The plasma frequency is Drude's, unscreened. All electrons are taken to have one mean free path λ, which isn't calculated. Correlations that make electrons heavier are left out."], "values": {"plasma_frequency_eV": 3.37, "rms_fermi_velocity_1e5_m_per_s": 3.65, "resistivity_times_mean_free_path_1e-16_ohm_m2": 16.8, "lowest_plasma_frequency_eV": 1.5, "highest_plasma_frequency_eV": 4.0, "resistivity_times_mean_free_path_along_best_axis_1e-16_ohm_m2": 11.9, "resistivity_times_mean_free_path_along_worst_axis_1e-16_ohm_m2": 56.0}, "structure": {"cell": {"a": 3.981, "b": 4.771, "c": 11.691}, "sites": [["Cu", "4e", 0, 0.25, 0.1004], ["Cu", "4e", 0, 0.25, 0.6902], ["S", "4e", 0, 0.25, 0.8926], ["F", "4e", 0, 0.25, 0.354]], "relaxed_in": "r²SCAN", "starting_structure": "a calculated one from the Alexandria database"}, "ground_state": {"method": "r²SCAN", "program": "dft", "energy_above_hull_meV_per_atom": 81, "magnetic_order": "none"}, "notes_on_the_results": {"notes": ["The plasma frequency is 4.00 eV along b, 3.97 along a and 1.50 along c, with a root mean square of 3.37. On their own k-mesh, these sums have 0.45 states per eV and atom at the Fermi level.", "The resistivity times λ is 11.9 × 10⁻¹⁶ Ω m² along a, 13.1 along b and 56.0 along c, with a harmonic mean of 16.8."]}, "run_times": {"this_property": ["r²SCAN single point with band energies (8 atoms, 384 k-points, bands at 112 k-points): 14 s on 4 vCPUs (AMD EPYC).", "r²SCAN single point with band energies, 2 runs (8 atoms, 384 k-points): 10 s (bands at 320 k-points) and 11 s (bands at 306 k-points) on 16 vCPUs (AMD EPYC).", "BoltzTraP2, band interpolation and Boltzmann transport, 2 runs (8 atoms, 4 bands): 4 s (112 irreducible k-points) and 4 s (306 irreducible k-points) on 4 vCPUs (AMD EPYC).", "Together these used 7.1 vCPU-minutes."]}}